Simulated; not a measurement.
{"formula": "Ti2GeC", "space_group": "P6_3/mmc", "property": "the elastic constants, and the bulk, shear and Young's moduli", "method": {"name": "small strains, starting from the crystal as relaxed in optB88-vdW", "program": "VASP 6.6.1", "run_in": "optB88-vdW", "as_run": ["VASP strained the relaxed crystal, in optB88-vdW."], "in_general": "The cell is strained slightly along each independent direction, its atoms are relaxed, and the elastic constants are read from the stresses, in the ground state's own method and magnetic order. The moduli are Hill's means for a dense polycrystal at 0 K. They say how a perfect crystal gives at first, and nothing of when it yields or breaks. Our DFT code, VASP or ABINIT gives the forces and stresses, and our own scripts fit the constants to them. Outside our DFT code they also relax the atoms, and they correct VASP's stress for its cutoff."}, "notes": ["VASP strained the relaxed crystal, in optB88-vdW."], "values": {"bulk_modulus_in_GPa": 157, "shear_modulus_in_GPa": 105, "Young's_modulus_in_GPa": 258}, "structure": {"cell": {"a": 3.095, "c": 12.927}, "sites": [["Ti", "4f", "1/3", "2/3", 0.5893], ["Ge", "2c", "1/3", "2/3", 0.25], ["C", "2a", 0, 0, 0]], "relaxed_in": "optB88-vdW", "starting_structure": "a calculated one from the Materials Project"}, "notes_on_the_results": {"notes": ["Elastic constants in GPa (atoms relaxed under strains of about 2%, x along a and y in the plane of a and b): C₁₁ = 285, C₁₂ = 80.5, C₁₃ = 97.4, C₃₃ = 291, C₄₄ = 115.", "A polycrystal, by Hill's mean: bulk modulus 157 GPa, shear modulus 105 GPa, Young's modulus 258 GPa, Poisson's ratio 0.23."]}, "run_times": {"this_calculation": ["The learned potential PET-OMat, finite-difference Hessian to precondition DFT's relaxation, 4 runs (8 atoms): 10 to 12 s each on 4 vCPUs (AMD EPYC), summing to 44 s.", "VASP, optB88-vdW relaxation in a fixed cell for the elastic constants, 4 runs (8 atoms, 2,904 k-points, 3 steps): 8.6 to 52 min each on 16 vCPUs, summing to 1.8 h.", "Together these used 30 vCPU-hours."]}}